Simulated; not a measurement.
{"formula": "K2TeBr6", "space_group": "Fm-3m", "property": "spin–orbit splittings at the band edges", "method": {"name": "r²SCAN with spin–orbit coupling", "program": "dft", "known_error": "In our tests on 11 semiconductors with no atom heavier than tellurium, r²SCAN's split-off energies were typically 5% under the measured ones (in Carrier and Wei, arXiv:cond-mat/0403409), while its gaps are usually too narrow, and its spin splittings have had only one test against measurement (Sakano et al., arXiv:1205.3005)."}, "notes": ["The bands, and so the gap, were made self-consistent with spin–orbit coupling, with no atom moved.", "The crystal has an inversion, which with time reversal keeps every level twofold, so no band's spins are split.", "Coordinates of k are in the reciprocal axes of the conventional cell.", "The remaining notes are on the crystal's structure and ground state.", "A real form can lie above another if it is made at high pressure or temperature. DFT can also misrank two forms, as r²SCAN puts rutile above anatase, and hcp Co above bcc.", "The gap of a halide in r²SCAN+rVV10 is typically 25 to 35% too narrow, by our tests."], "values": {"r²SCAN_gap_without_the_coupling_eV": 1.99, "r²SCAN_gap_with_the_coupling_eV": 1.91, "valence_top_at": "near k = (1, 0.09, 0.07)", "conduction_bottom_at": "L", "valence_spin_splitting_meV": 0, "valence_spin_splitting_coefficient_α_eV_Å": 0, "conduction_spin_splitting_meV": 0, "conduction_spin_splitting_coefficient_α_eV_Å": 0}, "measured": ["Measured on K2TeBr6 (P21/c): optical gap 2.17 eV (optical)."], "structure": {"cell": {"a": 10.621}, "sites": [["K", "8c", 0.25, 0.25, 0.25], ["Te", "4a", 0, 0, 0], ["Br", "24e", 0.2541, 0, 0]], "relaxed_in": "r²SCAN+rVV10", "starting_structure": "a calculated one from the Materials Project"}, "ground_state": {"method": "r²SCAN+rVV10", "program": "dft", "energy_above_hull_meV_per_atom": 23, "magnetic_order": "none"}, "notes_on_the_results": {"notes": ["Without the coupling, neither edge is a threefold level that lies clear of the other bands, so no split-off energy is given.", "The remaining notes are on the crystal's structure and ground state.", "The crystal lies 23 meV per atom above another structure of this formula, a measured one (COD 2107057) in space group P2_1/c."]}, "run_times": {"this_property": ["r²SCAN single point, 2 runs (9 atoms): 4 s (3×3×3 k-mesh) and 5 s (5×5×5 k-mesh) on 4 vCPUs (AMD EPYC).", "r²SCAN single point with band energies, 2 runs (9 atoms, 3×3×3 k-mesh): 5 s (bands at 6 k-points) and 6 s (bands at 22 k-points) on 4 vCPUs (AMD EPYC).", "r²SCAN+SOC single point with band energies (9 atoms, 3×3×3 k-mesh, with a search for the band edges over many further k-points): 7 s on 16 vCPUs (AMD EPYC).", "Together these used 3.2 vCPU-minutes."]}}